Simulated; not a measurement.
{"what": "The passage of one H₂O molecule from the gas through monolayer InSe with no defect.", "series": ["Gases through monolayer InSe with no defect (the gas changes)", "H₂O through openings in monolayer InSe (the opening changes)", "H₂O through sheets with no defect (the sheet changes)"], "method": "Plane-wave PAW DFT in VASP 6.6.1, with Gaussian smearing of 0.01 eV, and a correction of the energy for the cell's dipole. Structures, and every value that names no other method, are from r²SCAN+rVV10 on Γ alone, at its own lattice constant. Structures, paths and vibrations are on quicker settings (450 eV, coarser grids and softer datasets), and the values under energies are single points at 500 eV. At each minimum and top the next lower total moment was tried too. So was the next higher, if the free guest and the empty sheet have that much, if moments were opposed, or if the gap for turning a spin was under 1.2 eV. Where a low-lying state had two or more unpaired electrons on separate atoms, one start with those opposed was tried as well. The values of HSE06+D3(BJ), rev-vdW-DF2, RPBE+D3(0) are single points at those structures, from r²SCAN+rVV10's lowest spin state and any of another total within 0.4 eV, and not their own minima or saddles. D3 is added by the library dftd3, with no three-body term. Each value under energies includes the change that r²SCAN+rVV10 gave on a shifted 2×2 k-mesh. The periodic cell is neutral, with one guest, and the sheet free-standing, with no substrate or field. Spin is collinear, with no spin–orbit coupling. Energies are static, with no zero-point or thermal terms, except where they say so.", "search": "The learned potential PET-MAD-S 1.6 proposed the structures. It relaxed the gas from 36 random places and turns within the sheet, each at a fixed height and within 2.5 Å of the cell's middle, and from ten above it. From 5 of the lowest of those in which the gas and the sheet stayed whole, it pulled the gas out to both sides, which gave 5 whole ways through. r²SCAN+rVV10 followed the lowest from end to end, by our own optimiser: each image was relaxed across the path, with a spring to its proposed place, and the saddles of any highest humps were then converged with no spring. A saddle's order was tested only in the gas's own vibrations. Minima were relaxed in r²SCAN+rVV10 with every atom free and the cell fixed. No way was tried on which the gas comes out in pieces or changes atoms with the sheet, and reactions weren't searched for, so a lower route or minimum may exist.", "lab_check": "This kind missed four of its five marks against measurements, in r²SCAN+rVV10, one of them only for want of two rates. The barriers out of bilayer silica's cage for Ar, Kr and Xe are 1% under, 11% over and 22% over those that we infer from release temperatures on Ru (Zhong et al., Adv. Funct. Mater. 29, 1806583), so their rise from Ar to Xe is 57% too steep. Ten wells on graphene are 19% deeper in all than values scaled from graphite's, and neon's twice as deep. Three wells' heights are within 4%. Of twelve measured limits on rates through perfect sheets, ten are met, and for two we have no rate. We found no measured barrier for a known vacancy, boundary or hole, so those are unchecked.", "known_errors": "The search can miss a lower path or minimum. Eight random cases were searched again, harder and from another seed: seven gave the same within 2 meV, and one a top 16% higher. In cells 1.8 times as large, three cases on graphene and h-BN had tops and wells within 7%. The other functionals are at the main one's lattice constant, so part of their spread is strain. In graphene and h-BN, RPBE gains about 0.8 eV for each Å by which the sheet's bonds lengthen in all, which can be most of a low barrier, and rev-vdW-DF2 a third of that. On the chalcogenides that turns the relaxations' noise into up to 0.01 eV, or all of helium's well. ", "definitions": "Energies count from the free, relaxed gas and the empty sheet, unless they say otherwise. The path runs from above the sheet to below it. A height is that of the gas's centre of mass over the sheet's middle plane, as that lies about the opening. A well is a minimum in which the gas is whole, and none of its atoms lies within 1.2 times their covalent radii's sum of one of the sheet's. A minimum that fails that test counts as bonded, but for a noble gas's. The energy that is simply called the well's is that of the lowest before the path's first hump, or where the faces are alike, of any deeper one after its last, whose mirror image would come first. One within the opening is any between the first and last humps, and can lie outside the sheet. The contacts are the shortest, and the tightest for the atoms' covalent radii, and needn't be whole shells. An element's widening is the mean move, away from the gas and within the sheet's plane, of its atom that is nearest to the gas and any up to 0.3 Å further. A tilt is the angle of the line from its O to the mean of its H from the upward normal.", "doubts": ["Some of these results are doubtful; see the notes after them."], "empty_sheet": {"cell": "In32Se32", "lattice_constant_A": 4.01, "faces_are_alike": true, "widest_straight_channel_radius_to_the_nuclei_A": 2.31, "cell_moment_muB": 0, "gap_between_the_cells_levels_at_Γ_eV": {"r²SCAN+rVV10": 2.15, "HSE06+D3(BJ)": 2.51}}, "free_gas": {"bonds_A": ["O–H 0.964", "O–H 0.964"], "moment_muB": 0}, "energies": {"top_over_the_free_gas_eV": {"r²SCAN+rVV10": 1.65, "HSE06+D3(BJ)": 1.72, "rev-vdW-DF2": 1.66, "RPBE+D3(0)": 1.91}, "well_over_the_free_gas_eV": {"r²SCAN+rVV10": -0.159, "HSE06+D3(BJ)": -0.166, "rev-vdW-DF2": -0.134, "RPBE+D3(0)": -0.13}, "well_within_the_opening_over_the_free_gas_eV": {"r²SCAN+rVV10": 0.88, "HSE06+D3(BJ)": 1.0, "rev-vdW-DF2": 0.94, "RPBE+D3(0)": 1.07}, "top_over_the_well_eV": {"r²SCAN+rVV10": 1.81, "HSE06+D3(BJ)": 1.89, "rev-vdW-DF2": 1.8, "RPBE+D3(0)": 2.04}, "top_over_the_well_within_the_opening_eV": {"r²SCAN+rVV10": 0.77, "HSE06+D3(BJ)": 0.73, "rev-vdW-DF2": 0.73, "RPBE+D3(0)": 0.84}}, "agreement": {"top_over_the_free_gas": "The 4 functionals span 0.26 eV (16% of r²SCAN+rVV10's value), and agree on the sign.", "well_over_the_free_gas": "The 4 functionals span 0.036 eV (23% of r²SCAN+rVV10's value), and agree on the sign."}, "the_gas's_vibrations_per_cm": {"about": "Harmonic, with the sheet held still, and negative where imaginary. Those under about 100 are within the noise.", "free": [1612, 3812, 3924], "at_the_top": [210, 403, 472, 620, 817, 1496, 2502, 3658], "along_the_path": 61}, "what_zero_point_energy_would_add_to_the_top_eV": 0.051, "rates": {"about": "Passages a second through one opening, from the gas at 1 bar, by harmonic transition-state theory with no tunnelling: the prefactor times exp(−top/kT). The prefactor has the ideal gas's free energy, and its vibrations and zero-point energy, free and at the top, with the sheet held still and soft or imaginary modes taken as at least 50 cm⁻¹. It counts one saddle, however many alike there are, and assumes that the opening is empty, so it's rough, by a factor of ten or more. A method whose rate would exceed that at which the gas arrives at the channel is left out.", "at_25_C": {"the_gas's_entropy_J_per_mol_K": 189, "log10_of_arrivals_per_s": 8.8, "log10_of_the_prefactor_per_s": 4.1, "log10_of_the_rate_per_s": {"r²SCAN+rVV10": -23.7, "HSE06+D3(BJ)": -24.9, "rev-vdW-DF2": -23.9, "RPBE+D3(0)": -28.1}, "spread_in_decades": 4.4}, "at_400_C": {"the_gas's_entropy_J_per_mol_K": 217, "log10_of_arrivals_per_s": 8.6, "log10_of_the_prefactor_per_s": 4.3, "log10_of_the_rate_per_s": {"r²SCAN+rVV10": -8.0, "HSE06+D3(BJ)": -8.6, "rev-vdW-DF2": -8.1, "RPBE+D3(0)": -10.0}, "spread_in_decades": 1.9}}, "well_before_the_top": {"height_A": 5.28, "tilt_degrees": 95, "own_bonds_A": ["O–H 0.966", "O–H 0.966"], "closest_contacts_A": ["H to Se 2.92", "H to Se 2.93", "O to Se 3.47", "O to Se 3.52", "O to Se 3.53", "O to In 3.85"], "bader_charge_e": -0.01, "largest_move_of_a_sheet_atom_A": 0.06, "cell_moment_muB": 0, "gap_between_the_cells_levels_at_Γ_eV": {"r²SCAN+rVV10": 2.13, "HSE06+D3(BJ)": 2.5}}, "well_within_the_opening": {"height_A": -0.01, "tilt_degrees": 88, "own_bonds_A": ["O–H 0.987", "O–H 0.988"], "closest_contacts_A": ["H to Se 2.29", "H to Se 2.31", "O to In 2.77", "H to In 2.44", "H to In 2.44", "O to In 2.80", "H to In 2.45", "H to In 2.45"], "bader_charge_e": -0.18, "widening_A": {"Se": -0.11, "In": 0.28}, "largest_move_of_a_sheet_atom_A": 0.3, "cell_moment_muB": 0, "gap_between_the_cells_levels_at_Γ_eV": {"r²SCAN+rVV10": 2.01, "HSE06+D3(BJ)": 2.38}}, "top_of_the_path": {"height_A": 2.57, "tilt_degrees": 13, "own_bonds_A": ["O–H 0.973", "O–H 1.029"], "closest_contacts_A": ["O to In 2.20", "H to Se 1.90"], "bader_charge_e": -0.1, "widening_A": {"In": 0.44, "Se": 1.16}, "largest_move_of_a_sheet_atom_A": 1.49, "sheet_bonds_opened": ["In–Se from 2.65 to 4.72 Å"], "cell_moment_muB": 0, "gap_between_the_cells_levels_at_Γ_eV": {"r²SCAN+rVV10": 1.79, "HSE06+D3(BJ)": 2.27}, "energy_of_deforming_the_sheet_alone_eV": 2.27}, "path": {"about": "In r²SCAN+rVV10 on the quicker settings and the coarser mesh, with the smearing's entropy. Here energies count from the first image, in which the gas is already near the sheet, at about -0.09 eV from the free gas. The images include the saddles that were climbed. The others are only roughly relaxed, on springs, and can lie a few per cent over those. Of two humps that mirror each other only one was climbed. ", "images_height_A": [6.22, 5.16, 4.21, 3.33, 2.57, 1.26, 0.48, -0.04, -0.55, -0.84, -0.67, -0.08, -0.55, -0.85, -0.7, -0.14, -0.4, -1.08, -2.15, -3.17, -4.03, -5.14, -6.22], "images_eV": [0.0, -0.06, 0.33, 1.46, 1.61, 1.45, 1.38, 0.85, 1.22, 1.26, 1.19, 0.87, 1.22, 1.23, 1.19, 0.96, 1.22, 1.44, 1.57, 1.52, 0.48, -0.04, 0.0], "images_tilt_degrees": [98, 95, 41, 30, 13, 18, 26, 68, 92, 96, 94, 92, 92, 98, 95, 131, 152, 160, 171, 157, 140, 64, 48], "saddles": [{"height_A": 2.57, "eV": 1.61}]}, "structures": {"about": "Cartesian positions in Å, from r²SCAN+rVV10, of the guest and then of 24 of the sheet's atoms about its way.", "cell": [[16.041, 0.0, 0.0], [-8.021, 13.892, 0.0], [0.0, 0.0, 19.0]], "empty": ["In 0.00 2.32 1.39", "In 0.00 2.31 -1.39", "Se 2.00 1.16 2.68", "Se 2.01 1.16 -2.68", "Se 0.00 4.63 2.68", "Se 0.00 4.63 -2.68", "In 2.01 -1.16 1.39", "In 2.01 -1.16 -1.39", "Se 4.01 -2.32 2.68", "Se 4.01 -2.32 -2.68", "In 4.01 2.32 1.39", "In 4.01 2.31 -1.39", "Se -4.01 -2.32 2.68", "Se -4.01 -2.32 -2.68", "In -4.01 2.32 1.39", "In -4.01 2.32 -1.39", "Se -2.01 1.16 2.68", "Se -2.01 1.16 -2.68", "In 0.00 -4.63 1.39", "In 0.00 -4.63 -1.39", "In -2.01 -1.16 1.39", "In -2.01 -1.16 -1.39", "Se 0.00 -2.32 2.68", "Se 0.00 -2.32 -2.68"], "well_before_the_top": ["O -1.99 -1.14 5.30", "H -2.79 -1.68 5.25", "H -1.26 -1.77 5.24", "In -0.01 2.32 1.40", "In 0.00 2.32 -1.38", "Se 2.00 1.16 2.69", "Se 2.00 1.16 -2.68", "Se 0.00 4.64 2.68", "Se 0.00 4.63 -2.69", "In 2.02 -1.15 1.39", "In 2.01 -1.15 -1.39", "Se 4.01 -2.32 2.68", "Se 4.01 -2.31 -2.69", "In 4.01 2.31 1.39", "In 4.01 2.32 -1.39", "Se -4.03 -2.33 2.67", "Se -4.00 -2.31 -2.67", "In -4.00 2.32 1.40", "In -4.01 2.32 -1.38", "Se -2.00 1.18 2.72", "Se -2.01 1.15 -2.66", "In 0.00 -4.64 1.38", "In 0.00 -4.63 -1.40", "In -2.00 -1.14 1.45", "In -2.00 -1.15 -1.34", "Se 0.02 -2.33 2.67", "Se -0.01 -2.31 -2.66"], "well_within_the_opening": ["O 0.01 -0.04 -0.01", "H 0.00 -0.63 0.78", "H 0.00 -0.69 -0.76", "In 0.00 2.38 1.38", "In 0.00 2.37 -1.38", "Se 2.03 1.16 2.63", "Se 2.03 1.16 -2.64", "Se 0.00 4.65 2.78", "Se 0.00 4.64 -2.78", "In 2.31 -1.18 1.40", "In 2.31 -1.18 -1.40", "Se 4.13 -2.38 2.83", "Se 4.14 -2.39 -2.84", "In 4.03 2.34 1.39", "In 4.03 2.35 -1.39", "Se -4.13 -2.38 2.83", "Se -4.14 -2.39 -2.83", "In -4.03 2.34 1.39", "In -4.03 2.35 -1.39", "Se -2.03 1.16 2.63", "Se -2.03 1.16 -2.64", "In 0.00 -4.62 1.38", "In 0.00 -4.63 -1.38", "In -2.30 -1.18 1.40", "In -2.30 -1.18 -1.41", "Se 0.00 -2.21 2.47", "Se 0.00 -2.21 -2.47"], "top_of_the_path": ["O -0.76 -0.97 2.61", "H -0.93 -0.30 3.30", "H -0.39 -1.81 3.08", "In -0.04 2.32 1.38", "In -0.03 2.32 -1.40", "Se 1.93 1.14 2.73", "Se 1.98 1.03 -2.51", "Se 0.01 4.64 2.65", "Se 0.01 4.63 -2.70", "In 2.04 -1.38 1.79", "In 1.97 -1.21 -1.04", "Se 4.32 -2.37 2.72", "Se 3.92 -2.29 -2.52", "In 3.96 2.28 1.44", "In 3.99 2.30 -1.35", "Se -4.04 -2.25 2.67", "Se -4.03 -2.32 -2.77", "In -4.23 2.51 1.13", "In -4.08 2.39 -1.63", "Se -2.28 1.50 2.56", "Se -2.02 1.22 -2.80", "In 0.14 -4.64 1.67", "In -0.01 -4.60 -1.14", "In -2.45 -0.77 1.22", "In -2.08 -1.08 -1.51", "Se 0.98 -3.04 3.54", "Se 0.01 -2.31 -2.49"]}, "notes_on_the_results": {"doubts": ["The well within the opening lies at 0.87 eV from the free guest in r²SCAN+rVV10's final single points on the coarser mesh, but at 0.75 on the quicker settings, so either the softer datasets matter that much, or one of those runs is in another state."]}, "run_times": ["r²SCAN+rVV10 relaxations of the perfect sheet's unit in VASP, at eight lattice constants (4 atoms): 684 s on 32 vCPUs (Intel Xeon).", "r²SCAN+rVV10 relaxation in VASP, with any trials of other spin states, 5 runs (64 to 67 atoms): 241 to 1,120 s each on 32 vCPUs (AMD EPYC, Intel Xeon).", "r²SCAN+rVV10 relaxation in VASP, with any trials of other spin states (3 atoms): 185 s on 8 vCPUs (AMD EPYC).", "a search for resting places and paths, by the learned potential PET-MAD-S 1.6 (67 atoms): 1,169 s on 8 vCPUs (Intel Xeon).", "r²SCAN+rVV10 relaxation of one image across its path, in VASP, 23 runs (67 atoms): 314 to 2,026 s each on 16 vCPUs (AMD EPYC, Intel Xeon).", "r²SCAN+rVV10 search for a saddle in VASP, with the guest's vibrations and any trials of other spin states there (67 atoms): 1,488 s on 32 vCPUs (Intel Xeon).", "single points in VASP, with any trials of other spin states, by r²SCAN+rVV10, rev-vdW-DF2, RPBE+D3(0), 4 runs (64 to 67 atoms): 2,716 to 4,915 s each on 16 vCPUs (AMD EPYC, Intel Xeon).", "single points in VASP, with any trials of other spin states, by r²SCAN+rVV10, HSE06+D3(BJ), 4 runs (64 to 67 atoms): 1,043 to 1,566 s each on 32 vCPUs (AMD EPYC, Intel Xeon).", "single points in VASP, with any trials of other spin states, by r²SCAN+rVV10 (64 atoms): 742 s on 16 vCPUs (AMD EPYC).", "the guest's vibrations by finite differences, in r²SCAN+rVV10, in VASP (3 atoms): 719 s on 8 vCPUs (AMD EPYC).", "single points in VASP, with any trials of other spin states, by r²SCAN+rVV10, rev-vdW-DF2, RPBE+D3(0) (3 atoms): 468 s on 8 vCPUs (AMD EPYC).", "single points in VASP, with any trials of other spin states, by r²SCAN+rVV10, HSE06+D3(BJ) (3 atoms): 345 s on 8 vCPUs (AMD EPYC).", "single points in VASP, with any trials of other spin states, by r²SCAN+rVV10 (3 atoms): 125 s on 8 vCPUs (AMD EPYC)."]}